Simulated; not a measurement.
{"property": "XPS core-level shifts at a defect", "host": "wurtzite GaN", "formula": "GaN", "space_group": "P6_3mc", "defect": "Sc on a site of Ga next to an interstitial N", "symbol": "Sc_Ga–N_i(-1)", "charge": -1, "series": ["Core-level shifts of Sc in wurtzite GaN", "Core-level shifts of the host's atoms around a guest on a site of Ga next to an interstitial N in wurtzite GaN"], "method": "Every value is calculated by DFT, and not measured, in the plane-wave PAW program VASP 6.6.1. The cell has 156 sites, on a lattice from r²SCAN in our DFT code, with one mean-value k-point, a cutoff of 410 eV, a finer grid for the density than usual and the PAW files Ga_d_GW, N and Sc_sv. The start is the lowest state of this charge in an earlier search of many sites, shapes and spins, in r²SCAN and HSE06. Its relaxation is in the meta-GGA r²SCAN, as a closed shell. That state's bonds, charges and core levels are used to choose at most three atoms, within 5.5 Å of the defect. On that structure, r²SCAN, the screened hybrid HSE06 and the GGA PBEsol give each one's binding energy as the difference of two total energies (ΔSCF), without and with a whole core hole. Its electron leaves the cell, the valence electrons relax, and the atoms and the other core electrons are held. The hole has no spin, and there is no spin–orbit coupling. Such an energy holds a constant of the PAW file, so only its shift is given, from a reference in the same supercell. Our own code aligns each cell with the perfect one by its far atoms' core levels, and takes out the potential of a charged defect's images, as Kumagai and Oba's point charges (Phys. Rev. B 89, 195205) in the crystal's calculated static permittivity. Bader charges are from critic2, with the smooth valence density summed in the whole density's basins, so they can differ from all-electron ones. The warm-ups start from neutral atoms' density, which in a charged cell draws a harmless warning from VASP's mixer (BRMIX).", "definitions": "A positive shift is to a higher binding energy. It's that between two peaks of one sample, with one Fermi level, in the limit of few defects. A defect that moves the Fermi level also moves all the peaks together, which isn't counted. A charged defect's own potential is counted, with no screening by free carriers or by a nearby defect of the other sign. The initial-state part is from the Kohn–Sham core level in the ground state, and the screening part is the rest, which is negative where the electrons screen the hole better than at the reference. The final state is the one that an SCF with a closed shell reached, and there are no satellites, widths or intensities. Few atoms lie beside a dilute defect, so a shift doesn't show that its peak could be seen. A small v is a vacancy.", "lab_check": "This method missed its lab check, whose mark was a mean miss of 25%. On 36 shifts of a host's atom with one or two known bonds changed, r²SCAN's mean miss was 0.63 eV, or 56% of the measured shifts' mean size (59% in HSE06 and 52% in PBEsol). Of the 34 that were measured at 0.3 eV or more, it gave 33 the right sign and 1 almost no shift, but it gave the smaller shift of Si–H in silicon the wrong sign. All are lines of O, C, Si, Ge or As, so no metal's line was checked, and none was measured at a lone defect in a bulk crystal. They are of the same bond at a surface, at an interface or in a film, where its strain, screening and charge differ. Our shift was too large in 13 of the 14 where our defect was charged (mostly O–H), and too small in 15 of the 22 where it was neutral. On 6 shifts between two forms of a guest, mostly in heavily doped or implanted samples, r²SCAN's mean miss was 2.55 eV (89%), with every sign right. Most of that miss is from two shifts in SiO₂ between forms of opposite charge, which it made about 2.5 times too large.", "known_error": "In our tests in r²SCAN, a cell about twice as large moved 35 shifts at 16 charged defects by a mean 0.02 eV (1.5% of their mean size) and at most 0.08, and 12 shifts at 6 neutral ones by a mean 0.04 eV (6%) and at most 0.15, at a deep defect in silicon. A cutoff of 600 eV with harder PAW files for the light elements moved 20 shifts by a mean 0.01 eV (0.7%). Like atoms' core levels in the perfect cells differ by up to 0.04 eV, and mostly by under 0.01, so a shift of under 0.1 eV means little. Searching 61 defects again, with three times the random moves, found a lower state at 7 of their 183 stable charges (4%).", "lines": [{"line": "Sc 2p", "atom": "Sc2", "which": "the defect's own Sc", "neighbours_in_r²SCAN": "5 N at 1.99 to 2.12 Å", "Bader_charge_in_r²SCAN_e": 1.83, "against": "the line of Sc_Ga(0) in the same crystal", "shift_eV": {"r²SCAN": -1.27, "HSE06": -1.35, "PBEsol": -1.23}, "agreement_between_methods": "The three methods agree on the sign. They span 0.12 eV, or 9% of their mean size.", "parts_in_r²SCAN_eV": {"initial_state": -1.21, "screening": -0.06}, "alignment_and_images_included_in_r²SCAN_eV": -0.29, "reference_sites_in_r²SCAN": [{"neighbours": "4 N at 2.06 to 2.07 Å", "Bader_charge_e": 1.87}]}, {"line": "N 1s", "atom": "N1", "which": "part of the defect itself, on no site of N's own or sharing one", "neighbours_in_r²SCAN": "1 N at 1.45 Å, 2 Ga at 1.80 to 2.17 Å and 1 Sc at 1.99 Å", "Bader_charge_in_r²SCAN_e": -1.13, "against": "the line of N in the perfect crystal", "shift_eV": {"r²SCAN": -1.03, "HSE06": -1.09, "PBEsol": -0.96}, "agreement_between_methods": "The three methods agree on the sign. They span 0.13 eV, or 13% of their mean size.", "parts_in_r²SCAN_eV": {"initial_state": -1.31, "screening": 0.28}, "alignment_and_images_included_in_r²SCAN_eV": -0.29, "reference_sites_in_r²SCAN": [{"neighbours": "4 Ga at 1.95 Å", "Bader_charge_e": -1.61}]}, {"line": "Ga 2p", "atom": "Ga8", "which": "of the Ga at and around the defect, the one with the largest initial-state shift, which is on or near a site of its own, 2.2 Å from the nearest part of the defect", "neighbours_in_r²SCAN": "5 N at 1.96 to 2.17 Å", "Bader_charge_in_r²SCAN_e": 1.67, "against": "the line of Ga in the perfect crystal", "shift_eV": {"r²SCAN": -0.72, "HSE06": -0.71, "PBEsol": -0.72}, "agreement_between_methods": "The three methods agree on the sign. They span 0.01 eV, or 1% of their mean size.", "parts_in_r²SCAN_eV": {"initial_state": -0.73, "screening": 0.01}, "alignment_and_images_included_in_r²SCAN_eV": -0.28, "reference_sites_in_r²SCAN": [{"neighbours": "4 N at 1.95 Å", "Bader_charge_e": 1.61}]}], "structure_in_r²SCAN": {"shape": "One Sc lies on a 4-fold site of Ga, with 5 N at 1.99 to 2.12 Å. One N lies 0.93 Å from a 4-fold site of N, with 1 N at 1.45 Å, 2 Ga at 1.80 to 2.17 Å and 1 Sc at 1.99 Å. Those two atoms are 1.99 Å apart. Of the host's other atoms, these have drawn apart: Ga–N from 1.95 to 2.89 Å.", "largest_force_eV_per_Å": 0.01, "triplet_above_the_closed_shell_at_this_structure_and_k_point_eV": 2.27, "nearest_and_most_shifted_atoms": {"columns": "atom, x, y and z (Å from the defect's middle), Bader charge (e), and initial-state shift (eV; Ga 2p, N 1s and Sc 2p) from its own site in the perfect crystal, or for one of the defect's own atoms from its reference", "rows": ["N1 -0.225 0.965 0.083 -1.13 -1.31", "Sc2 0.226 -0.964 -0.083 +1.83 -1.21", "N3 0.757 0.870 -0.977 -1.14 -0.67", "Ga4 -1.686 2.020 0.050 +1.60 -0.72", "N5 -1.508 -1.879 -0.792 -1.67 -0.89", "N6 0.228 -0.979 2.018 -1.67 -1.23", "N7 1.988 -1.915 -0.777 -1.67 -1.08", "Ga8 0.159 0.968 2.216 +1.67 -0.73", "Ga9 2.039 1.921 -0.116 +1.63 -0.61", "N10 -1.555 1.959 2.003 -1.61 -0.87", "N11 1.877 1.884 1.826 -1.61 -0.48", "Ga12 0.285 0.950 -2.791 +1.61 -0.48", "N13 -3.101 0.964 -0.742 -1.61 -0.42", "N14 -1.419 3.763 -0.728 -1.61 -0.23", "Ga15 -1.409 -3.667 -0.101 +1.60 -0.29", "Ga16 1.864 -3.688 -0.101 +1.60 -0.38"]}, "references": {"Sc_Ga(0)": "One Sc lies on a 4-fold site of Ga, with 4 N at 2.06 to 2.07 Å."}, "primitive_cell_Å": ["3.1839 0.0000 0.0000", "-1.5920 2.7574 0.0000", "0.0000 0.0000 5.1846"], "supercell_matrix": [[3, -1, 1], [-2, -3, 2], [1, -2, -2]], "nearest_image_Å": 12.6}, "run_times": ["r²SCAN relaxation in VASP, with core levels and a triplet's single point, 2 runs (156 to 157 atoms): 599 to 1,915 s each on 16 vCPUs (AMD EPYC).", "r²SCAN relaxation of the perfect cell in VASP, with core levels (156 atoms): 701 s on 16 vCPUs (AMD EPYC).", "r²SCAN single point in VASP, and its Bader charges in critic2, 3 runs (156 to 157 atoms): 449 to 605 s each on 16 vCPUs (AMD EPYC, Intel Xeon).", "r²SCAN single points without a core hole and with each, in VASP, from a semilocal warm-up, 4 runs (156 to 157 atoms): 970 to 3,024 s each on 16 vCPUs (AMD EPYC, Intel Xeon).", "HSE06 single point without a core hole, in VASP, from a semilocal warm-up, 3 runs (156 to 157 atoms): 1,826 to 3,052 s each on 16 vCPUs (AMD EPYC).", "HSE06 single point with a core hole, in VASP, from a semilocal warm-up, 6 runs (156 to 157 atoms): 1,786 to 3,535 s each on 16 vCPUs (AMD EPYC, Intel Xeon).", "PBEsol single points without a core hole and with each, in VASP, from a semilocal warm-up, 4 runs (156 to 157 atoms): 486 to 1,414 s each on 16 vCPUs (AMD EPYC, Intel Xeon).", "PBEsol single point without a core hole, in VASP, from a semilocal warm-up (156 atoms): 181 s on 16 vCPUs (Intel Xeon)."]}